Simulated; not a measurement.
{"formula": "CaYPdAu", "space_group": "Amm2", "property": "relaxed structure and formation energy", "method": {"name": "r²SCAN", "program": "dft", "known_error": "On alloys and other crystals with few anions or none in our tests, it missed measured formation enthalpies by 0.05 eV per atom and volumes by 1.5% on average. Its competing phases and elements may have used any of our builds. Put on one zero, their energies agreed within 0.13 meV per atom in nine of ten, but about one magnetic run in fifty ended in another state."}, "notes": ["A learned potential took the relaxation's first steps, and DFT finished it. No distortion of lower symmetry was looked for, except any that an order of spins or orbitals brings, so the crystal may be unstable against one.", "The values with spin–orbit coupling rest on a further run, with no atom moved. All the others leave it out.", "The hull is built from a list of measured and predicted phases of these elements, in the same method. Most of those were relaxed by a learned potential and then loosely by DFT, which in a few left the potential's cell as it was.", "In our tests the cohesive energies of 22 transition metals missed by 0.4 eV per atom on average, and a compound carries its elements' errors in proportion.", "The states at the Fermi level are averaged over about 0.1 eV.", "Our list of phases has no other structure of this formula, so none was compared."], "structure": {"cell": {"a": 4.489, "b": 3.861, "c": 10.855}, "sites": [["Ca", "2a", 0, 0, 0], ["Y", "2b", 0.5, 0, 0.2783], ["Pd", "2a", 0, 0, 0.7268], ["Au", "2b", 0.5, 0, 0.561]], "relaxed_in": "r²SCAN", "before_relaxation": {"source": "a calculated one from the Alexandria database", "space_group": "Amm2", "cell": {"a": 4.514, "b": 3.865, "c": 10.978}, "sites": [["Ca", "2a", 0, 0, 0], ["Y", "2b", 0.5, 0, 0.2787], ["Pd", "2a", 0, 0, 0.7285], ["Au", "2b", 0.5, 0, 0.5603]]}}, "values": {"formation_energy_eV_per_atom": -0.851, "energy_above_hull_meV_per_atom": 36, "cohesive_energy_eV_per_atom": 4.28, "band_gap_eV": 0.0, "states_at_fermi_level_per_eV_per_atom": 0.58, "unenhanced_sommerfeld_coefficient_mJ_per_K2_per_mol_of_atoms": 1.36, "density_g_per_cm3": 7.63, "volume_Å3_per_atom": 23.51, "magnetic_order": "none", "formation_energy_with_spin_orbit_eV_per_atom": -0.86, "band_gap_with_spin_orbit_eV": 0.0, "states_at_fermi_level_with_spin_orbit_per_eV_per_atom": 0.56, "dimensions_of_bonding": 3, "is_polar": true, "nearest_neighbours_Å": {"Pd–Au": 2.88, "Ca–Pd": 2.97, "Y–Pd": 3.01}, "neighbours": {"Ca": "3 Pd (1 at 2.97 and 2 at 3.13 Å) and 4 Au at 3.03 Å", "Y": "4 Pd at 3.01 Å and 3 Au (2 at 3.05 and 1 at 3.07 Å)", "Pd": "2 Au at 2.88 Å, 3 Ca (1 at 2.97 and 2 at 3.13 Å) and 4 Y at 3.01 Å", "Au": "2 Pd at 2.88 Å, 4 Ca at 3.03 Å and 3 Y (2 at 3.05 and 1 at 3.07 Å)"}, "shortest_distances_of_other_pairs_Å": {"Ca–Y": 3.76, "Ca–Ca": 3.86, "Y–Y": 3.86, "Pd–Pd": 3.86, "Au–Au": 3.86}, "lowest_mixture_of_other_formulas": [{"formula": "CaAu", "space_group": "P2_1/m", "share_of_atoms": 0.5, "formation_energy_eV_per_atom": -0.853, "structure_is_by_analogy": true}, {"formula": "YPd", "space_group": "Cmcm", "share_of_atoms": 0.5, "formation_energy_eV_per_atom": -0.921, "structure_is_from": "the Materials Project"}], "energy_above_that_mixture_meV_per_atom": 36}, "notes_on_the_results": {"notes": ["The formation energy is relative to fcc Ca, hcp Y (ferromagnetic in r²SCAN, unlike the real metal; the moments lower that metal by about 40 meV per Y atom), fcc Pd (ferromagnetic in r²SCAN, unlike the real metal; the moments lower that metal by about 10 meV per Pd atom) and fcc Au.", "No lower state came from starting with parallel or opposed spins."]}, "run_times": {"relaxation_and_ground_state": ["The learned potential PET-MAD, first guess at the structure, which DFT may not use (4 atoms): 15 s on 4 vCPUs (AMD EPYC).", "r²SCAN single point, 10 runs: from 8 s (4 atoms, 320 k-points, light settings) to 52 s (8 atoms, 160 k-points, spin-polarised, light settings) on 4 vCPUs, summing to 3.7 min.", "r²SCAN relaxation (4 atoms, 420 k-points, 6 steps): 38 s on 4 vCPUs (Intel Xeon).", "r²SCAN relaxation (4 atoms, 2,160 k-points, 6 steps): 59 s on 16 vCPUs (Intel Xeon).", "r²SCAN single point with band energies (4 atoms, 480 k-points, bands at 369 k-points): 32 s on 4 vCPUs (Intel Xeon).", "r²SCAN single point with density of states (4 atoms, 1,755 k-points): 30 s on 4 vCPUs (AMD EPYC).", "r²SCAN+SOC single point with density of states (4 atoms, 1,755 k-points): 22 s on 16 vCPUs (AMD EPYC).", "Together these used 44 vCPU-minutes."]}}